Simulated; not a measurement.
{"formula": "Cs3ErY2S6", "space_group": "C2/m", "property": "effective masses", "method": {"name": "r²SCAN+rVV10 without spin–orbit coupling or phonons, as the bare bands' conductivity masses, averaged over each edge's carriers at 300 K", "program": "Our DFT code and BoltzTraP2 26.3.1", "known_error": "We have no test with 4f electrons in the core, and in our tests against HSE06 with spin–orbit coupling, r²SCAN's mean masses were 8% off for the electrons of 12 semiconductors and 13% off for the holes of nine, which were mostly too light."}, "notes": ["A carrier's mass is the harmonic mean over directions.", "The distance to the next band is the least at one k-point, among the states within 0.1 eV of the edge.", "Real 4f levels, which are left out, can lie within the gap, and then take the place of a band edge.", "Coordinates of k are in the reciprocal axes of the conventional cell.", "The remaining notes are on the crystal's structure and ground state.", "Er is calculated as trivalent, with its 4f electrons held in the core, so their moment and levels are left out. Its PAW file is pslibrary's, regenerated with an added f projector that was set by agreement with VASP.", "The gap in r²SCAN+rVV10 is usually too narrow, but the 4f levels that are left out, above all Pr's and Tb's, can really lie inside a wide gap, and make the real one narrower still."], "structure": {"cell": {"a": 7.009, "b": 12.139, "c": 8.35, "beta": 106.25}, "sites": [["Cs", "2a", 0, 0, 0], ["Cs", "4g", 0, 0.3329, 0], ["Er", "2d", 0, 0.5, 0.5], ["Y", "4h", 0, 0.1666, 0.5], ["S", "4i", 0.2303, 0, 0.6828], ["S", "8j", 0.226, 0.3348, 0.6824]], "relaxed_in": "r²SCAN+rVV10", "starting_structure": "a calculated one from the Alexandria database"}, "values": {"electron_mass_mₑ": 0.48, "electron_masses_by_direction_mₑ": {"along a": 0.44, "along b": 0.45, "normal to the ab plane": 0.56}, "electron_density_of_states_mass_mₑ": 1.2, "effective_density_of_conduction_states_at_300_K_per_cm3": 3.2e+19, "conduction_bottom_at": "zone-boundary point k = (0.5, 0.5, −0.5)", "distance_to_the_next_conduction_band_eV": 0.58, "hole_mass_mₑ": 1.0, "hole_masses_by_direction_mₑ": {"along b": 0.73, "along a": 0.73, "normal to the ab plane": 4.8}, "hole_density_of_states_mass_mₑ": 1.9, "effective_density_of_valence_states_at_300_K_per_cm3": 6.8e+19, "valence_top_at": "Γ", "distance_to_the_next_valence_band_eV": 0.0}, "ground_state": {"method": "r²SCAN+rVV10", "program": "our DFT code", "energy_above_hull_meV_per_atom": 3, "magnetic_order_without_4f_moments": "none"}, "notes_on_the_results": {"notes": ["Two bands meet at the valence top, to within 5 meV."]}, "run_times": {"this_property": ["Our DFT code, r²SCAN+rVV10 single point with band energies, 6 runs (12 atoms, 30 k-points): from 20 s (bands at 47 k-points) to 58 s (bands at 286 k-points) on 16 vCPUs (Intel Xeon), summing to 4.0 min.", "BoltzTraP2, band interpolation and Boltzmann transport (12 atoms, 6 bands, 610 irreducible k-points): 53 s on 4 vCPUs (AMD EPYC).", "Together these used 67 vCPU-minutes."]}}